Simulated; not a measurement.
{"formula": "Na3TbMo2O6", "space_group": "C2/m", "property": "band gap and magnetic moments under pressure", "method": {"name": "r²SCAN+U (U = 2.7 eV on Mo), from cells of slightly less and more volume with the shape and atoms relaxed, at 0 K", "program": "our DFT code", "known_error": "In our tests of r²SCAN on nine mostly stiff crystals without moments, the gap's dE/d ln V was on average 1.0 eV from the measured one and its dE/dP 7 meV per GPa, though a soft crystal's error per GPa can be many times that, and those tests say nothing of a magnet's slopes; none of those tests used our PAW files with 4f in the core."}, "notes": ["With 4f held in the core, the band edges are those of the other electrons, and the real crystal may have a 4f level between them.", "The remaining notes are on the crystal's structure and ground state.", "Tb is calculated as trivalent, with its 4f electrons held in the core, so their moment and levels are left out. Its PAW file is pslibrary's, regenerated with an added f projector that was set by agreement with VASP.", "The gap in r²SCAN+U may be too narrow, but a U on Mo or W can also open a gap in a crystal that is really a metal.", "r²SCAN+U can choose the wrong magnetic order, or give one to a crystal that really has none."], "caution": "The crystal's structure or ground state is in some doubt; see the notes after the results.", "structure": {"cell": {"a": 5.611, "b": 9.718, "c": 5.771, "beta": 108.78}, "sites": [["Na", "2a", 0, 0, 0], ["Na", "4g", 0, 0.3286, 0], ["Tb", "2d", 0, 0.5, 0.5], ["Mo", "4h", 0, 0.1664, 0.5], ["O", "4i", 0.2251, 0, 0.7161], ["O", "8j", 0.2441, 0.3266, 0.7139]], "relaxed_in": "r²SCAN+U (U = 2.7 eV on Mo)", "starting_structure": "a calculated one from the Alexandria database"}, "values": {"gap_slope_with_pressure_meV_per_GPa": 64.8, "gap_slope_with_log_volume_eV": -6.48, "least_direct_gap_slope_with_log_volume_eV": -6.45, "log_moment_slope_with_log_volume": 0.2, "hydrostatic_bulk_modulus_GPa": 100}, "ground_state": {"method": "r²SCAN+U", "program": "our DFT code", "energy_above_hull_meV_per_atom": 15, "band_gap_eV": 3.64, "magnetic_order_without_4f_moments": "antiferromagnetic"}, "notes_on_the_results": {"notes": ["With 2% less and more volume (steps of 0.02 in ln V), and the shape and atoms relaxed, in the same magnetic order, the pressure changes by +2.09 and −1.91 GPa, which is a bulk modulus of 100 GPa. Each 1% of volume changes a by 0.27%, b by 0.28% and c by 0.42%, and the angles too.", "The r²SCAN+U gap changes by +130 meV when squeezed and by −129 meV when stretched, so dE/d ln V is −6.48 eV and dE/dP is 64.8 meV per GPa.", "The least direct gap changes by +129 meV when squeezed and by −129 meV when stretched, so its dE/d ln V is −6.45 eV and its dE/dP is 64.5 meV per GPa.", "The integral of the spin density's size, which is 0.48 μB per atom, changes by −0.41% when squeezed and by +0.39% when stretched, so d ln m/d ln V is 0.20.", "The remaining notes are on the crystal's structure and ground state.", "A U works against bonds between atoms of Mo or W, and favours moments in their place: in our tests with r²SCAN, it removed the pairs of MoO₂'s measured structure, and took the real La₂Mo₂O₇ from 9 to 67 meV per atom above the hull. Here such atoms have moments and lie near enough to bond, so those moments, the structure and any gap may be false, and the crystal may seem more stable than it is."]}, "run_times": {"this_property": ["Our DFT code, r²SCAN+U relaxation in a fixed cell, 7 runs (12 atoms, 256 k-points, spin-polarised): from 32 s (2 steps) to 2.9 min (5 steps) on 16 vCPUs, summing to 7.8 min.", "Our DFT code, r²SCAN+U single point with band energies, 3 runs (12 atoms, 256 k-points, spin-polarised): from 18 s (bands at 80 k-points) to 30 s (bands at 75 k-points) on 16 vCPUs (AMD EPYC), summing to 71 s.", "Together these used 2.4 vCPU-hours."]}}